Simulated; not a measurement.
{"formula": "C15H13N3O5", "space_group": "P-1", "property": "refractive index and optical absorption", "method": {"name": "r²SCAN+rVV10 by independent particles, moved to HSE06's gap, without excitons, local fields, phonons or spin–orbit coupling", "program": "dft", "known_error": "In our tests on three crystals of molecules or rare-gas atoms the refractive index was 6 to 9% too high, partly because their relaxed cells are denser than the measured ones."}, "notes": ["Local fields, which are strong in a molecule or a molecular ion, would lower the index most along its bonds, and can halve the birefringence, though they hardly changed a carbonate's.", "The onsets rest on HSE06's gap, which is too narrow in such crystals, and leave out excitons, which lower a real edge and so take back much of that error, or reverse it. In our two tests, that gap lay 0.3 and 0.4 eV above the measured edge of absorption.", "Coordinates of k are in the reciprocal axes of the conventional cell."], "caution": "The crystal's structure or ground state is in some doubt; see the notes after the results.", "values": {"refractive_index_at_long_wavelengths": 1.95, "electronic_permittivity": 3.82, "refractive_index_at_589_nm": 2.13, "refractive_index_at_589_nm_by_polarisation": {"at 51° from c": 1.54, "at 28° from a": 2.28, "at 43° from c": 2.45}, "birefringence_at_long_wavelengths": 0.677, "birefringence_at_589_nm": 0.907, "abbe_number": null, "onset_of_direct_absorption_at_1_per_μm_eV": 2.69, "onset_above_band_gap_eV": 0.02, "onset_of_direct_absorption_at_10_per_μm_eV": 2.77, "direct_absorption_at_589_nm_per_μm": 0, "efficiency_of_an_ideal_solar_cell_0.5_μm_thick_by_direct_absorption_percent": 8.9}, "structure": {"cell": {"a": 7.47, "b": 8.79, "c": 10.76, "alpha": 86.59, "beta": 72.57, "gamma": 75.25}, "sites": [["C", "2i", 0.0307, 0.0391, 0.2462], ["C", "2i", 0.1035, 0.7859, 0.9099], ["C", "2i", 0.1062, 0.9203, 0.8305], ["C", "2i", 0.1669, 0.7418, 0.4532], ["C", "2i", 0.2336, 0.5927, 0.0612], ["C", "2i", 0.2372, 0.7376, 0.9817], ["C", "2i", 0.2464, 0.0033, 0.8235], ["C", "2i", 0.2986, 0.7039, 0.534], ["C", "2i", 0.3013, 0.5823, 0.6266], ["C", "2i", 0.3726, 0.8233, 0.9713], ["C", "2i", 0.3787, 0.9553, 0.8928], ["C", "2i", 0.4371, 0.5515, 0.696], ["C", "2i", 0.4381, 0.7885, 0.5154], ["C", "2i", 0.4293, 0.2395, 0.413], ["C", "2i", 0.4303, 0.3597, 0.3213], ["H", "2i", 0.0453, 0.17, 0.6866], ["H", "2i", 0.0799, 0.6618, 0.4478], ["H", "2i", 0.0952, 0.2556, 0.1438], ["H", "2i", 0.0972, 0.6065, 0.1392], ["H", "2i", 0.2561, 0.1041, 0.7614], ["H", "2i", 0.2427, 0.4922, 0.0022], ["H", "2i", 0.2407, 0.1497, 0.37], ["H", "2i", 0.3534, 0.5649, 0.1035], ["H", "2i", 0.3269, 0.3821, 0.2662], ["H", "2i", 0.4328, 0.4572, 0.7654], ["H", "2i", 0.4424, 0.8807, 0.4444], ["H", "2i", 0.48, 0.7831, 0.0232], ["H", "2i", 0.491, 0.0162, 0.8824], ["O", "2i", 0.0114, 0.5341, 0.6286], ["O", "2i", 0.0205, 0.303, 0.0823], ["O", "2i", 0.1376, 0.127, 0.2501], ["O", "2i", 0.2049, 0.3589, 0.7093], ["O", "2i", 0.3034, 0.1497, 0.4389], ["N", "2i", 0.0402, 0.9034, 0.3146], ["N", "2i", 0.1651, 0.4869, 0.656], ["N", "2i", 0.1607, 0.8706, 0.3896]], "relaxed_in": "r²SCAN+rVV10", "starting_structure": "a measured one from the Crystallography Open Database"}, "ground_state": {"method": "r²SCAN+rVV10", "program": "dft", "energy_above_hull_meV_per_atom": 324, "magnetic_order": "none"}, "notes_on_the_results": {"notes": ["Every transition is moved up by 0.73 eV, which makes the least direct gap 2.69 eV, as in HSE06. That is also its band gap, to within 0.02 eV.", "The transition across r²SCAN+rVV10's least direct gap, at the zone-boundary point k = (0, 0.5, −0.5), is weak: its Kane energy 2|p|²/m is 0.10 eV, as a mean over polarisations. The first transition at that point whose mean Kane energy is 1 eV or more lies 0.90 eV higher. But absorption is strong just above that gap, so the transition across the least direct gap doesn't describe the edge.", "The polarisations' onsets lie close together: their spread, from where one reaches 1 per μm to where all do, is 0.04 eV.", "Up to 10 eV, the mean ε₂, smoothed by 0.1 eV, has peaks of 5.6 at 3.4 eV, 3.0 at 4.1 eV, 4.6 at 5.6 eV and 2.1 at 6.8 eV.", "The mean index rises by 0.2515 from 656 to 486 nm, for an Abbe number of 4.5, which doesn't count, since the crystal absorbs at or near those wavelengths.", "Sunlight (AM1.5G) offers 4.3 mA/cm² above the band gap of 2.67 eV, of which a film 500 nm thick on a mirror, with no reflection at its front, absorbs 4.1. With only the radiative loss of a perfect absorber with that gap, a film's efficiency would be 8.9%.", "The remaining notes are on the crystal's structure and ground state.", "Its volume ends 7% smaller than in the measured structure from which it began. The calculation leaves out thermal and zero-point expansion.", "In our tests on crystals of molecules, so narrow a gap in r²SCAN+rVV10 was typically 25 to 40% narrower than HSE06's, which may itself be too narrow."]}, "run_times": {"this_property": ["HSE06 single point with band energies (72 atoms, 18 k-points, bands at 6 k-points): 52 s on 32 vCPUs (Intel Xeon).", "r²SCAN+rVV10 single point with independent-particle optics (72 atoms, 36 k-points, 283 bands, k·p interpolation between the k-points): 89 s on 16 vCPUs (Intel Xeon).", "r²SCAN+rVV10 single point with independent-particle optics (72 atoms, 36 k-points, 1 k-point for the optics, 91 empty bands): 62 s on 16 vCPUs (Intel Xeon).", "Together these used 68 vCPU-minutes."]}}